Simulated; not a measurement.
{"subject": "Diffusion of one Co adatom at a B step (with a triangular microfacet) of fcc Co(111)", "series": ["Adatoms at a B step (with a triangular microfacet) of fcc Co(111), in which the adatom changes", "Co adatoms at a B step (with a triangular microfacet) of metals' close-packed faces, in which the substrate's metal changes", "Metals' own adatoms at a B step (with a triangular microfacet) of metals' close-packed faces, in which the metal changes"], "substrate": "The cell has Co₉₆ and one adatom, in 10.06 × 11.80 Å at 90°, and is 24.5 Å high. It was cut from the fcc crystal (a = 3.557 Å in RPBE), with close-packed rows along x, and its lowest 48 atoms are held. The slab is the vicinal (3 3 2) face, whose straight steps have no kinks and lie only five or six rows apart. In RPBE the slab's moments of over 0.3 μB are all parallel. The clean slab was relaxed in each semilocal method, also from one random shake, which found nothing lower by over 0.02 eV. No other reconstruction was tried, whatever the real face does.", "method": {"RPBE": "Plane-wave PAW in the DFT code, with a cutoff of 420 eV (the middle of a smooth one), 3 × 3 k-points centred on Γ, Gaussian smearing of 0.15 eV extrapolated to zero, and a dipole correction. Spin is collinear, with a free moment. Each site and saddle is converged to 0.03 eV/Å on DFT's own forces, and each saddle's DFT curvature along its path is negative or nearly zero, unless a doubt says otherwise. Forces had an SCF tolerance of 1e-6 eV an atom, which is looser than the default. Each energy had the default, and the program's search for lower electronic states. In a magnetic slab that search keeps the order of the slab's moments.", "r²SCAN+rVV10": "Converged in the same way at its own lattice constant (-1.5%), with a cutoff of 510 eV. RPBE's points didn't give its barriers, so it had a search of its own, from those paths.", "search": "The learned potential PET-OMat-S v1.0.0, corrected to this case's 33 RPBE points, proposed the structures. From 17 unlike places it found 6 sites and traced 5 paths between sites, and 3 exchanges with one surface atom, of which DFT followed the lowest if it came within about 0.6 eV of the hops. Every energy here is DFT's, but which sites a saddle joins, and the stability of each point in other directions, rest on that corrected potential.", "left_out": "The energies have no zero-point or thermal part, and no spin–orbit coupling. The cell is neutral, and the surface has no defects but those named."}, "known_errors": ["Against 5 measured barriers along steps, r²SCAN+rVV10's median error is 35% (0.27 eV), and against 10 measured Ehrlich–Schwoebel barriers it is 0.15 eV (120% of their mean size), with 0.68 eV the worst. PBEsol's are 39% and 136%, and RPBE's 30% and 98%. Always guessing the median measured value would err by 18% and 0.05 eV (44%), so both miss our marks. It was noticed afterwards that one measured descent probably counts from a trap at the step's brink. Counted so, r²SCAN+rVV10's median error falls to 0.10 eV (85%), which still misses. Real steps have kinks, at which descent can be easier. On flat faces, mostly of metals, r²SCAN+rVV10's barriers have a median error of 26% against 87 measurements, which misses our mark of 20%.", "Against 26 measured adsorption energies of metal atoms, nearly all on metals, r²SCAN+rVV10's median error is 26% (0.53 eV; always guessing the measured median gives 15%), and it binds too strongly in 21. That misses our mark of 10%.", "A harder search from other starts, begun on another potential, was made for 7 random cases of this sort (1 slower one had not ended, and may do worse). It changed none of 27 barriers by over 0.03 eV, and 1 more had a value in only one of the searches. Rearranged structures are only met by chance, and it met one over 0.1 eV below the usual search's lowest in none of those cases.", "In 4 random cases at steps, one more layer with a finer k-mesh and more vacuum changed barriers by a mean of 0.02 eV (4% of their mean size) and at most 0.05 eV, and adsorption energies by a mean of 0.01 eV (1% or less of their mean size) and at most 0.01 eV. It changed one case's Ehrlich–Schwoebel barriers by more, from +0.09 to -0.06 eV by a hop, and from -0.07 to -0.16 by exchange. Wider terraces weren't tried. "], "meanings": "An adsorption energy is from the clean slab and the free atom, and is negative where the atom binds. The terrace's hop runs along the step, between the first and second rows behind the edge's own. A barrier for descending counts from the lowest site at the brink, or from the terrace's if the brink has none. An Ehrlich–Schwoebel barrier is the descent's saddle less that of the terrace's hop. In an exchange the adatom takes the place of an atom of the edge, and pushes it out to the step's foot. Exchange on the terrace and along the foot isn't covered, though on some (100) faces it is the terrace's easier move.", "energies_eV": {"barrier for hopping on the terrace": {"RPBE": 0.117, "r²SCAN+rVV10": 0.051}, "barrier for hopping along the step's foot": {"RPBE": 0.206, "r²SCAN+rVV10": 0.249}, "barrier for descending by a hop": {"RPBE": 0.783, "r²SCAN+rVV10": 0.834}, "Ehrlich–Schwoebel barrier, by a hop": {"RPBE": 0.693, "r²SCAN+rVV10": 0.842}, "barrier for descending by exchange": {"RPBE": 0.278, "r²SCAN+rVV10": 0.235}, "Ehrlich–Schwoebel barrier, by exchange": {"RPBE": 0.188, "r²SCAN+rVV10": 0.244}, "energy at the step's foot, from the terrace": {"RPBE": -0.435, "r²SCAN+rVV10": -0.627}, "adsorption energy at the step's foot": {"RPBE": -3.89, "r²SCAN+rVV10": -4.702}}, "rates_per_second": {"about": "At 25, 100, 250 and 400 °C, for crossing one copy of that saddle from the site that its barrier counts from, by transition-state theory with no tunnelling or recrossing. Every method takes RPBE's prefactors, which treat the adatom alone, on a held slab, as a quantum harmonic oscillator. The prefactors haven't been checked against measurements, and an error of 0.1 eV in a barrier changes a rate 49-fold at 25 °C and 5.6-fold at 400 °C.", "hopping on the terrace": {"prefactor": "2.6e12, 2.6e12, 2.6e12, 2.6e12 (from vibrations of 3.2, 3.2 and 6.7 THz at the site, and 4.1 and 6.7 THz across the saddle)", "RPBE": "2.7e10, 6.7e10, 1.9e11, 3.4e11", "r²SCAN+rVV10": "3.5e11, 5.2e11, 8.2e11, 1.1e12"}, "hopping along the step's foot": {"prefactor": "2.1e12, 2.1e12, 2.1e12, 2.1e12 (from vibrations of 2.9, 4.3 and 5.8 THz at the site, and 5.7 and 5.9 THz across the saddle)", "RPBE": "6.8e8, 3.4e9, 2.2e10, 6.0e10", "r²SCAN+rVV10": "1.3e8, 9.0e8, 8.3e9, 2.8e10"}, "descending by a hop": {"prefactor": "3.2e12, 3.2e12, 3.2e12, 3.1e12 (from vibrations of 3.2, 3.2 and 6.7 THz at the site, and 3.6 and 6.0 THz across the saddle)", "RPBE": "1.9e-1, 8.4e1, 9.0e4, 4.3e6", "r²SCAN+rVV10": "2.5e-2, 1.7e1, 2.9e4, 1.8e6"}, "descending by exchange": {"prefactor": "2.6e12, 2.6e12, 2.6e12, 2.6e12 (assumed to be that for hopping on the terrace, so these rates may be tenfold off or more)", "RPBE": "5.1e7, 4.5e8, 5.4e9, 2.1e10", "r²SCAN+rVV10": "2.7e8, 1.7e9, 1.4e10, 4.4e10"}}, "sites_and_saddles_in_RPBE": {"terrace site": {"nearest_neighbours_A": "3 Co at 2.27", "distance_beyond_the_edge's_row_A": -3.56, "height_over_the_edge's_row_A": 1.78, "most_displaced_atom_of_the_slab": "Co, by 0.07 Å", "adatom's_Bader_charge_e": 0.06, "adatom's_Hirshfeld_moment_muB_along_the_top_layer's": 2.18, "change_in_the_work_function_eV": -0.32, "atoms_around_the_adatom_A": "Co 0.00 0.00 0.00; Co 0.00 1.78 -1.41; Co -1.31 -0.44 -1.81; Co 1.31 -0.44 -1.81; Co 0.00 -2.53 -2.16; Co -2.51 1.71 -1.42; Co 2.51 1.71 -1.42; Co 0.00 0.66 -3.64; Co -1.26 3.84 -1.13; Co 1.26 3.84 -1.13"}, "saddle on the terrace": {"energy_over_the_terrace_site_eV": 0.117, "nearest_neighbours_A": "2 Co at 2.23, 1 Co at 2.54", "distance_beyond_the_edge's_row_A": -3.09, "height_over_the_edge's_row_A": 1.79, "most_displaced_atom_of_the_slab": "Co, by 0.11 Å", "adatom's_Bader_charge_e": 0.06, "adatom's_Hirshfeld_moment_muB_along_the_top_layer's": 2.19, "change_in_the_work_function_eV": -0.34, "adatom's_rough_share_of_the_motion_along_the_path": 0.93, "atoms_around_the_adatom_A": "Co 0.00 0.00 0.00; Co 0.86 1.36 -1.54; Co -0.51 -0.94 -1.96; Co -1.69 1.23 -1.44; Co 2.01 -0.85 -1.84; Co -0.47 3.37 -1.23; Co -3.00 -0.87 -1.91; Co 0.79 0.21 -3.75; Co 0.79 -3.01 -2.29; Co 3.32 1.28 -1.54; Co -1.74 0.22 -3.75; Co -0.48 2.37 -3.37; Co 2.07 3.40 -1.23; Co -1.74 -3.01 -2.31"}, "site at the brink": {"energy_over_the_terrace_site_eV": 0.027, "nearest_neighbours_A": "1 Co at 2.27, 2 Co at 2.28", "distance_beyond_the_edge's_row_A": -1.32, "height_over_the_edge's_row_A": 1.76, "most_displaced_atom_of_the_slab": "Co, by 0.08 Å", "adatom's_Bader_charge_e": 0.03, "adatom's_Hirshfeld_moment_muB_along_the_top_layer's": 2.16, "change_in_the_work_function_eV": -0.29, "atoms_around_the_adatom_A": "Co 0.00 0.00 0.00; Co 0.00 1.69 -1.52; Co 1.31 -0.51 -1.79; Co -1.31 -0.51 -1.79; Co 2.51 1.59 -1.48; Co -2.51 1.59 -1.48; Co 0.00 -2.61 -2.18; Co 0.00 0.61 -3.64"}, "saddle of the descent by a hop": {"energy_over_the_terrace_site_eV": 0.81, "nearest_neighbours_A": "2 Co at 2.23", "distance_beyond_the_edge's_row_A": 0.97, "height_over_the_edge's_row_A": 1.55, "most_displaced_atom_of_the_slab": "Co, by 0.06 Å", "adatom's_Bader_charge_e": 0.07, "adatom's_Hirshfeld_moment_muB_along_the_top_layer's": 2.28, "change_in_the_work_function_eV": -0.24, "adatom's_rough_share_of_the_motion_along_the_path": 0.95, "atoms_around_the_adatom_A": "Co 0.00 0.00 0.00; Co 1.31 -0.69 -1.67; Co -1.31 -0.68 -1.67; Co 0.00 -2.76 -2.00; Co 0.00 0.48 -3.41; Co 3.78 -0.69 -1.69; Co -3.78 -0.69 -1.69"}, "saddle of the descent by exchange": {"energy_over_the_terrace_site_eV": 0.304, "nearest_neighbours_A": "1 Co at 2.25, 2 Co at 2.31", "distance_beyond_the_edge's_row_A": -0.77, "height_over_the_edge's_row_A": 1.44, "most_displaced_atom_of_the_slab": "Co, by 0.85 Å", "adatom's_Bader_charge_e": -0.01, "adatom's_Hirshfeld_moment_muB_along_the_top_layer's": 2.11, "change_in_the_work_function_eV": -0.2, "adatom's_rough_share_of_the_motion_along_the_path": 0.29, "atoms_around_the_adatom_A": "Co 0.00 0.00 0.00; Co 0.00 1.86 -1.26; Co -1.27 -1.13 -1.56; Co 1.27 -1.13 -1.56; Co -2.43 0.98 -1.26; Co 2.43 0.98 -1.26; Co 0.00 0.05 -3.35; Co 0.00 -3.24 -1.98; Co 1.32 2.18 -3.13; Co -1.32 2.18 -3.13"}, "site at the step's foot": {"energy_over_the_terrace_site_eV": -0.435, "nearest_neighbours_A": "1 Co at 2.33, 2 Co at 2.41, 2 Co at 2.45", "distance_beyond_the_edge's_row_A": 2.15, "height_over_the_edge's_row_A": -0.08, "most_displaced_atom_of_the_slab": "Co, by 0.08 Å", "adatom's_Bader_charge_e": 0.03, "adatom's_Hirshfeld_moment_muB_along_the_top_layer's": 2.07, "change_in_the_work_function_eV": -0.07, "atoms_around_the_adatom_A": "Co 0.00 0.00 0.00; Co 0.00 -0.98 -2.11; Co 1.27 1.18 -1.67; Co -1.27 1.18 -1.67; Co -1.27 -2.08 -0.27; Co 1.27 -2.08 -0.27; Co -2.52 -0.95 -2.01; Co 2.52 -0.95 -2.01; Co 0.00 3.31 -1.33; Co -1.26 0.09 -3.95; Co 1.26 0.09 -3.95; Co 1.26 -3.13 -2.43; Co -1.26 -3.13 -2.43; Co 0.00 2.22 -3.54"}, "saddle along the step's foot": {"energy_over_the_terrace_site_eV": -0.229, "nearest_neighbours_A": "1 Co at 2.24, 1 Co at 2.25, 2 Co at 2.48", "distance_beyond_the_edge's_row_A": 2.06, "height_over_the_edge's_row_A": -0.09, "most_displaced_atom_of_the_slab": "Co, by 0.19 Å", "adatom's_Bader_charge_e": 0.09, "adatom's_Hirshfeld_moment_muB_along_the_top_layer's": 2.07, "change_in_the_work_function_eV": -0.08, "adatom's_rough_share_of_the_motion_along_the_path": 0.89, "atoms_around_the_adatom_A": "Co 0.00 0.00 0.00; Co 0.00 -2.23 -0.24; Co 0.00 1.37 -1.78; Co -1.25 -0.85 -1.96; Co 1.26 -0.85 -1.96; Co -2.49 -2.01 -0.22; Co 2.49 -2.01 -0.22; Co -2.50 1.26 -1.65; Co 2.50 1.26 -1.65; Co -1.26 3.41 -1.34; Co 1.27 3.41 -1.33; Co 0.00 -3.06 -2.43; Co 0.00 0.17 -3.93"}}, "clean_surface": {"work_function_eV": {"RPBE": 4.58, "r²SCAN+rVV10": 4.95}, "largest_Hirshfeld_moment_of_an_atom_muB": {"RPBE": 1.91, "r²SCAN+rVV10": 1.96}}, "free_atom": {"moment_muB": {"RPBE": 3.0, "r²SCAN+rVV10": 3.0}}, "run_times": ["r²SCAN+rVV10 relaxation of a bulk metal in the DFT code (1 atoms): 13 s on 8 vCPUs (AMD EPYC).", "r²SCAN+rVV10 relaxation of a clean slab (96 atoms): 3,658 s on 16 vCPUs (Intel Xeon).", "RPBE relaxation of a bulk metal in the DFT code (1 atoms): 6 s on 8 vCPUs (AMD EPYC).", "RPBE relaxation of a clean slab, 2 runs (96 atoms): 119 to 541 s each on 16 vCPUs (Intel Xeon).", "search for sites and paths on the learned potential PET-OMat-S v1.0.0 (97 atoms): 253 s on 8 vCPUs (Intel Xeon).", "RPBE single points that steer the search in the DFT code, 6 runs (97 atoms): 15 to 24 s each on one H100.", "search for sites and paths on the learned potential PET-OMat-S v1.0.0, corrected to the DFT points so far, 7 runs (97 atoms): 153 to 495 s each on 8 vCPUs (AMD EPYC, Intel Xeon).", "RPBE points that settle a minimum, and its search for lower states, in the DFT code, 4 runs (97 atoms): 31 to 50 s each on one H100.", "RPBE points that settle a saddle, and its search for lower states, in the DFT code, 4 runs (97 atoms): 36 to 44 s each on one H100.", "RPBE single point of a clean slab, with the search for lower states, in the DFT code (96 atoms): 394 s on 16 vCPUs (AMD EPYC).", "RPBE states of a free atom in the DFT code (1 atoms): 30 s on 8 vCPUs (AMD EPYC).", "RPBE single points for the adatom's vibrations in the DFT code, 6 runs (97 atoms): 31 to 45 s each on one H100.", "r²SCAN+rVV10 single point of a clean slab, with the search for lower states, in the DFT code (96 atoms): 2,078 s on 16 vCPUs (Intel Xeon).", "r²SCAN+rVV10 states of a free atom in the DFT code (1 atoms): 152 s on 8 vCPUs (AMD EPYC).", "r²SCAN+rVV10 points that settle a minimum, and its search for lower states, in the DFT code, 4 runs (97 atoms): 95 to 195 s each on one H100.", "r²SCAN+rVV10 points that settle a saddle, and its search for lower states, in the DFT code, 5 runs (97 atoms): 150 to 1,564 s each on one H100.", "r²SCAN+rVV10 single points that steer the search in the DFT code (97 atoms): 62 s on one H100."]}